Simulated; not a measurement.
{"formula": "YCu2Sn2", "space_group": "P4/nmm", "property": "electron–phonon coupling and superconductivity", "method": {"name": "An attempt at harmonic phonons and their coupling to the electrons by linear response in r²SCAN, without spin–orbit coupling", "program": "dft", "known_error": "In our tests, several metals that have been made had an imaginary phonon in PBEsol, and of the 48 that didn't, three had one in r²SCAN."}, "notes": ["The remaining notes are on the crystal's structure and ground state.", "r²SCAN puts grey tin, the reference for Sn, about 0.1 eV per atom too far below white tin, the metal (against the real difference in Mehl et al., arXiv:2010.07168). So a metal's formation energy can be about 0.1 eV too high for each Sn atom, as our fit to measured intermetallics also finds, with a wide scatter. That changes its energy above the hull only where elemental Sn is a competing phase."], "caution": "The crystal's structure or ground state is in some doubt; see the notes after the results.", "structure": {"origin_choice": 2, "cell": {"a": 4.342, "c": 10.741}, "sites": [["Y", "2c", 0.25, 0.25, 0.235], ["Cu", "2a", 0.75, 0.25, 0], ["Cu", "2c", 0.25, 0.25, 0.6394], ["Sn", "2b", 0.75, 0.25, 0.5], ["Sn", "2c", 0.25, 0.25, 0.8703]], "relaxed_in": "r²SCAN", "starting_structure": "a calculated one from the Materials Project"}, "values": {"electron_phonon_coupling_lambda": null, "superconducting_temperature_K": null}, "ground_state": {"method": "r²SCAN", "program": "dft", "energy_above_hull_meV_per_atom": 48, "magnetic_order": "none"}, "notes_on_the_results": {"notes": ["No value is given. In r²SCAN it has an imaginary harmonic phonon, of 3.2i meV at Γ. The crystal may distort, or be held by its atoms' own motion, or the functional may be wrong. A mode this small can also come from too few k-points. Over the two modes of that frequency, Cu has 52% of the atoms' mean square displacement, Sn 36% and Y 12%. That displacement is 100% in the plane of a and b. Of the mean square motion between Cu and its nearest neighbours (Sn), 1% is along the bonds and the rest across them.", "The remaining notes are on the crystal's structure and ground state.", "Learned potentials relaxed some other structures of this formula and put them higher, and DFT didn't calculate them, so one may still be lower."]}, "run_times": {"this_property": ["r²SCAN single point, 2 runs (10 atoms): 9 s (64 k-points) and 21 s (432 k-points) on 4 vCPUs (AMD EPYC).", "r²SCAN relaxation (10 atoms, 196 k-points, 3 steps): 8 s on 16 vCPUs (AMD EPYC).", "r²SCAN DFPT electron–phonon coupling with its ground state, Boltzmann resistivity and Eliashberg equations, stopped early after an imaginary phonon (10 atoms, 216 k-points, 8-point q-mesh): 2.2 min on 60 vCPUs (AMD EPYC).", "Together these used 2.2 vCPU-hours."]}}